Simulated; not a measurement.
{"formula": "BaCaFe4O7", "space_group": "Cc", "property": "effective masses", "method": {"name": "r²SCAN+U without spin–orbit coupling or phonons, as the bare bands' conductivity masses, averaged over each edge's carriers at 300 K", "program": "The DFT code and BoltzTraP2 26.3.1"}, "notes": ["A carrier's mass is the harmonic mean over directions.", "The distance to the next band is the least at one k-point, among the states within 0.1 eV of the edge.", "The moments are held in their order, which a real crystal may have lost at 300 K. Another order, even of nearly the same energy, can halve or double a heavy mass.", "Values are capped at 50 mₑ. A heavier mass is only rough, and the interpolation's noise can make it far too light.", "These masses can depend strongly on the U, and with the same U two codes differed by a quarter in one of our tests. Real carriers in such a crystal may hop as small polarons, which are left out.", "The remaining notes are on the crystal's structure and ground state.", "In our tests on oxides, the gap in r²SCAN with a U missed measured ones by 0.5 eV on average, and was about as often too wide as too narrow.", "r²SCAN+U can choose the wrong magnetic order, or give one to a crystal that really has none.", "With a U, an order of the d orbitals can distort a crystal far more than it really does."], "caution": "Some of these results are doubtful; see the notes after them.", "values": {"electron_mass_mₑ": 26, "electron_masses_by_direction_mₑ": {"along c": 9.3, "along b": "over 50", "normal to the bc plane": "over 50"}, "electron_density_of_states_mass_mₑ": 17, "effective_density_of_conduction_states_at_300_K_per_cm3": 1.8e+21, "distance_to_the_next_conduction_band_of_its_spin_eV": 0.0, "hole_mass_mₑ": "over 50", "hole_masses_by_direction_mₑ": {"at 20° from [10−1]": "over 50", "at 7° from [101]": "over 50", "along b": "over 50"}, "hole_density_of_states_mass_mₑ": 27, "effective_density_of_valence_states_at_300_K_per_cm3": 3.6e+21, "distance_to_the_next_valence_band_of_its_spin_eV": 0.0}, "structure": {"cell": {"a": 6.433, "b": 10.957, "c": 10.348, "beta": 91.28}, "sites": [["Ba", "4a", 0, 0.1693, 0], ["Ca", "4a", 0.0056, 0.1697, 0.624], ["Fe", "4a", 0.0089, 0.4933, 0.5615], ["Fe", "4a", 0.2656, 0.0868, 0.3144], ["Fe", "4a", 0.2804, 0.4255, 0.8165], ["Fe", "4a", 0.4738, 0.1828, 0.809], ["O", "4a", 0.002, 0.5, 0.2454], ["O", "4a", 0.0421, 0.0166, 0.7771], ["O", "4a", 0.2453, 0.2444, 0.2493], ["O", "4a", 0.269, 0.4592, 0.0025], ["O", "4a", 0.277, 0.2822, 0.7117], ["O", "4a", 0.3046, 0.1023, 0.495], ["O", "4a", 0.4302, 0.1578, 0.9912]], "relaxed_in": "r²SCAN+U (U = 2.5 eV on Fe)", "starting_structure": "a calculated one from the Open Quantum Materials Database"}, "ground_state": {"method": "r²SCAN+U", "program": "dft", "energy_above_hull_meV_per_atom": 23, "magnetic_order": "antiferromagnetic"}, "notes_on_the_results": {"notes": ["Electrons: 9.28 mₑ along c, 220 along b and 270 normal to the bc plane, with a harmonic mean of 25.9. Their density-of-states mass, with all bands and valleys, is 17.1 mₑ. At the edge's own wavevector, the next band of its spin lies 0.06 eV higher. Among the states within 0.1 eV of the edge, that vertical distance falls to zero.", "Holes: 220 mₑ at 20° from [10−1], 530 at 7° from [101] and 700 along b, with a harmonic mean of 380. Their density-of-states mass, with all bands and valleys, is 27.3 mₑ. At the edge's own wavevector, the next band of its spin lies 0.02 eV lower. Among the states within 0.1 eV of the edge, that vertical distance falls to zero.", "The magnetic cell is twice as large as the crystal's primitive cell. That folds the bands, so the next band can be the same one, brought from another wavevector.", "The remaining notes are on the crystal's structure and ground state.", "The crystal's relaxation began in space group P31c with 26 atoms in the primitive cell, and didn't keep that symmetry.", "Started from a learned potential's guess instead, DFT relaxes the crystal into another form, with space group Cc and 13.99 Å³ per atom, which is 3 meV per atom lower.", "The lowest calculated mixture of competing phases rests on the fitted energy of Fe, with which that metal's compounds are usually off by 0.1 eV for each of its atoms, and seldom by over 0.3. Alloys and other metal-rich compounds of Fe are left out in r²SCAN+U, and one of them might lower the mixture."], "on_the_method": {"known_error": "We have no test on magnets or on bands as narrow as its electrons' and holes', whose masses depend strongly on the functional and the U, and whose real carriers often hop as small polarons."}}, "run_times": {"this_property": ["r²SCAN+U single point with band energies, 7 runs (52 atoms, 54 k-points, spin-polarised): from 1.8 min (bands at 1 k-point) to 7.9 min (bands at 160 k-points) on 16 vCPUs (AMD EPYC), summing to 41 min.", "BoltzTraP2, band interpolation and Boltzmann transport (52 atoms, 44 bands, 88 irreducible k-points): 9 s on 4 vCPUs (AMD EPYC).", "Together these used 11 vCPU-hours."]}}